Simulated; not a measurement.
{"formula": "La3CoIn", "space_group": "R-3c", "property": "relaxed structure and formation energy", "method": {"name": "r²SCAN", "program": "dft", "known_error": "On alloys and other crystals with few anions or none in our tests, it missed measured formation enthalpies by 0.05 eV per atom and volumes by 1.5% on average. Its competing phases and elements may have used any of our builds. Put on one zero, their energies agreed within 0.13 meV per atom in nine of ten, but about one magnetic run in fifty ended in another state."}, "notes": ["A learned potential took the relaxation's first steps, and DFT finished it. No distortion of lower symmetry was looked for, except any that an order of spins or orbitals brings, so the crystal may be unstable against one.", "The hull is built from a list of measured and predicted phases of these elements, in the same method. Most of those were relaxed by a learned potential and then loosely by DFT, which in a few left the potential's cell as it was.", "In our tests the cohesive energies of 22 transition metals missed by 0.4 eV per atom on average, and a compound carries its elements' errors in proportion.", "The states at the Fermi level are averaged over about 0.1 eV.", "The formation energy is relative to double hcp La, ferromagnetic fcc Co (lower in r²SCAN than its usual form) and tetragonal In.", "r²SCAN puts the magnetic metals Cr, Fe and Co too low in energy beside many of their compounds, so one that has been made can seem unstable, most of all where that element is among its competing phases. In our tests, the formation energies of CoSb, Co₂P, Zr₂Co, HfCo₂, FeGe, FeSi and Cr₃Si lay about 0.1 to 0.2 eV per atom above measured ones, but those of Pt's alloys with Cr or Fe (CrPt₃, FePt, FePt₃ and Fe₃Pt) lay about as far below."], "structure": {"cell": {"a": 7.494, "c": 18.347}, "sites": [["La", "18e", 0.4777, 0, 0.25], ["Co", "6b", 0, 0, 0], ["In", "6a", 0, 0, 0.25]], "relaxed_in": "r²SCAN", "before_relaxation": {"source": "a calculated one from the Open Quantum Materials Database", "space_group": "R-3c", "cell": {"a": 7.539, "c": 18.351}, "sites": [["La", "18e", 0.4636, 0, 0.25], ["Co", "6b", 0, 0, 0], ["In", "6a", 0, 0, 0.25]]}}, "values": {"formation_energy_eV_per_atom": -0.3, "energy_above_hull_meV_per_atom": 38, "cohesive_energy_eV_per_atom": 4.08, "band_gap_eV": 0.0, "states_at_fermi_level_per_eV_per_atom": 0.84, "unenhanced_sommerfeld_coefficient_mJ_per_K2_per_mol_of_atoms": 1.97, "density_g_per_cm3": 6.59, "volume_Å3_per_atom": 29.74, "magnetic_order": "none", "dimensions_of_bonding": 3, "is_polar": false, "nearest_neighbours_Å": {"La–Co": 2.65, "La–In": 3.58}, "neighbours": {"La": "2 Co at 2.65 Å (173° apart), 4 In (1 at 3.58, 2 at 3.75 and 1 at 3.91 Å) and 8 La (4 at 3.75 and 4 at 3.76 Å)", "Co": "6 La at 2.65 Å [octahedron]", "In": "12 La (3 at 3.58, 6 at 3.75 and 3 at 3.91 Å) [cuboctahedron]"}, "lowest_mixture_of_other_formulas": [{"formula": "La8CoIn3", "space_group": "P6_3mc", "share_of_atoms": 0.8, "formation_energy_eV_per_atom": -0.41, "structure_is_by_analogy": true}, {"formula": "LaCo3", "space_group": "R-3m", "share_of_atoms": 0.133, "formation_energy_eV_per_atom": -0.036, "structure_is_from": "Alexandria"}, {"formula": "LaCo", "space_group": "P6_3/mmc", "share_of_atoms": 0.067, "formation_energy_eV_per_atom": -0.07, "structure_is_from": "our own calculations"}], "energy_above_that_mixture_meV_per_atom": 38}, "notes_on_the_results": {"notes": ["Another structure of this formula, one built by analogy with a form of La₃CoTl, in space group P6_3/mmc, lies 37 meV per atom below the crystal. That structure has a formation energy of −0.337 eV per atom and 28.4 Å³ per atom, and is listed with 10 atoms in its primitive cell. On its own mesh of k-points, that structure's gap is zero in r²SCAN.", "No lower state came from starting with parallel or opposed spins."]}, "run_times": {"relaxation_and_ground_state": ["The learned potential PET-OMat, first guess at the structure, which DFT may not use (10 atoms): 9 s on 4 vCPUs (AMD EPYC).", "r²SCAN single point, 9 runs: from 8 s (10 atoms, 128 k-points, light settings) to 2.5 min (20 atoms, 64 k-points, spin-polarised, light settings) on 4 vCPUs, summing to 5.0 min.", "r²SCAN single point, 2 runs (20 atoms, 64 k-points, spin-polarised, light settings): 9 to 18 s each on 16 vCPUs (AMD EPYC 9R45).", "r²SCAN relaxation (10 atoms, 5×5×5 k-mesh, 5 steps): 30 s on 4 vCPUs (Intel Xeon 6975P-C).", "r²SCAN single point with band energies (10 atoms, 196 k-points, bands at 101 k-points): 3.4 min on 4 vCPUs (AMD EPYC 7R43).", "Together these used 44 vCPU-minutes."]}}